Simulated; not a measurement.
{"material": "amorphous Be₂Pr₂O₅ on GaN", "family": "amorphous insulators on GaN and silicon carbide", "design": {"channel": "GaN", "host": "Pr", "guest": "Be", "share": 0.5, "nitrogen": 0}, "what": "one periodic stack of amorphous Be₂Pr₂O₅ and GaN(0001), with two interfaces", "formula": "Be26Ga120Pr26H18N120O74", "method": "Quenched from the melt with the learned potential PET-MAD, and partly relaxed in r²SCAN (our DFT code) with the channel's inner planes held. The barriers use this stack's line-up, HSE06 edges for the channel, and dielectric-dependent PBE0 edges for the vibrating glass. The channel is two mirrored halves, whose backs are capped with hydrogen and face each other across a gap.", "check_against_measurements": {"summary": "Barriers for holes were compared with 18 photoemission values from three groups, mostly of simple oxides on GaN. A change of insulator within one group's values was 0.63 eV off, against 1.03 eV for predicting no change, but among the metal oxides alone it was hardly better than predicting no change. Barriers for electrons failed the same check (1.6 eV off, no better than no change), and oxynitrides, the interface's own dipole and the other properties are unchecked.", "properties": {"barrier for holes": {"bar": "missed, with an error in a change of 0.63 eV, where 0.5 was allowed and predicting no change gives 1.03", "least_change_taken_as_resolved": "0.65 eV"}}, "failed": {"barrier for electrons": "an error in a change of 1.63 eV, against a bar of 0.50 and 1.60 for predicting no change"}}, "known_limit": "Against 12 measured cases on GaN and SiC, ten of this method's conduction edges were within about 0.8 eV, as often high as low. MgO's was about 3 eV too low, and that of an oxide of Al and Ti 1.5 eV too high. So a change in the barrier for electrons between insulators was no better than predicting none. Where our DFT code holds a lanthanide's 4f shell in the core, it uses pslibrary's PAW files with an added f projector. That projector was set by agreement with VASP, so a repeat in VASP isn't wholly independent.", "caveats": ["The learned potential treated Pr as La. DFT has Pr with its 4f shell in the core, so the edges leave out any 4f levels.", "By our own rule, a cell is partly crystallised if its cations' strongest Bragg peak is over half a perfect crystal's. Glassy ones have 0.15 to 0.4 of it, and some lie between.", "The hybrid's gaps of these glasses can miss those of real films by about 2 eV either way. Silica's is 9.9 eV against a measured 8.9 (Afanas'ev and Stesmans, 2000), and MgO's barriers on GaN are 2.3 eV for holes and 0.1 for electrons, against a measured 1.2 and 2.8 (Supardan and colleagues, 2019)."], "quench_ps": 13.8, "partly_crystallised": false, "strongest_bragg_peak_of_the_cations": 0.205, "barriers_ev": {"electrons": 2.534, "holes": 0.241}, "r2scan_gap_at_one_k_point_ev": 1.831, "largest_force_left_ev_angstrom": 0.115, "structure_from_learned_potential": {"lattice_angstrom": [[9.567, 5.524, 0.0], [-9.567, 5.524, 0.0], [0.0, 0.0, 46.433]], "sites_fractional": [["Ga", 0.0062, 0.5025, 0.6069], ["Ga", 0.1715, 0.8336, 0.6067], ["Ga", 0.0055, 0.0102, 0.6038], ["Ga", 0.1692, 0.3387, 0.6028], ["Ga", 0.3342, 0.6668, 0.6031], ["Ga", 0.3306, 0.1737, 0.6037], ["Ga", 0.4997, 0.5022, 0.6079], ["Ga", 0.6674, 0.8403, 0.6045], ["Ga", 0.4956, 0.9972, 0.6024], ["Ga", 0.6668, 0.3334, 0.5965], ["Ga", 0.8344, 0.6707, 0.5974], ["Ga", 0.8376, 0.1721, 0.603], ["N", 0.1655, 0.6674, 0.5905], ["N", 0.3313, 0.0053, 0.591], ["N", 0.1688, 0.1729, 0.5884], ["N", 0.3398, 0.5031, 0.5901], ["N", 0.4998, 0.833, 0.589], ["N", 0.5022, 0.3382, 0.5907], ["N", 0.666, 0.6693, 0.5919], ["N", 0.8355, 0.0033, 0.59], ["N", 0.6649, 0.1658, 0.5897], ["N", 0.8361, 0.5025, 0.5912], ["N", 0.0042, 0.8371, 0.5921], ["N", 0.0024, 0.339, 0.5896], ["Ga", 0.1666, 0.6667, 0.5487], ["Ga", 0.3326, 0.0006, 0.5487], ["Ga", 0.1668, 0.1678, 0.5475], ["Ga", 0.3341, 0.5004, 0.5484], ["Ga", 0.4996, 0.8325, 0.5477], ["Ga", 0.4978, 0.334, 0.5478], ["Ga", 0.6638, 0.6667, 0.5483], ["Ga", 0.8337, 0.0002, 0.5483], ["Ga", 0.6664, 0.1643, 0.5471], ["Ga", 0.8361, 0.5005, 0.547], ["Ga", 0.0035, 0.8364, 0.5482], ["Ga", 0.0009, 0.3344, 0.5481], ["N", 0.0, 0.5, 0.5345], ["N", 0.1667, 0.8333, 0.5345], ["N", 0.0, 0.0, 0.5345], ["N", 0.1667, 0.3333, 0.5345], ["N", 0.3333, 0.6667, 0.5345], ["N", 0.3333, 0.1667, 0.5345], ["N", 0.5, 0.5, 0.5345], ["N", 0.6667, 0.8333, 0.5345], ["N", 0.5, 0.0, 0.5345], ["N", 0.6667, 0.3333, 0.5345], ["N", 0.8333, 0.6667, 0.5345], ["N", 0.8333, 0.1667, 0.5345], ["Ga", 0.0, 0.5, 0.4924], ["Ga", 0.1667, 0.8333, 0.4924], ["Ga", 0.0, 0.0, 0.4924], ["Ga", 0.1667, 0.3333, 0.4924], ["Ga", 0.3333, 0.6667, 0.4924], ["Ga", 0.3333, 0.1667, 0.4924], ["Ga", 0.5, 0.5, 0.4924], ["Ga", 0.6667, 0.8333, 0.4924], ["Ga", 0.5, 0.0, 0.4924], ["Ga", 0.6667, 0.3333, 0.4924], ["Ga", 0.8333, 0.6667, 0.4924], ["Ga", 0.8333, 0.1667, 0.4924], ["N", 0.1667, 0.6667, 0.4786], ["N", 0.3333, 1.0, 0.4786], ["N", 0.1667, 0.1667, 0.4786], ["N", 0.3333, 0.5, 0.4786], ["N", 0.5, 0.8333, 0.4786], ["N", 0.5, 0.3333, 0.4786], ["N", 0.6667, 0.6667, 0.4786], ["N", 0.8333, 1.0, 0.4786], ["N", 0.6667, 0.1667, 0.4786], ["N", 0.8333, 0.5, 0.4786], ["N", 0.0, 0.8333, 0.4786], ["N", 1.0, 0.3333, 0.4786], ["Ga", 0.1667, 0.6667, 0.4365], ["Ga", 0.3333, 1.0, 0.4365], ["Ga", 0.1667, 0.1667, 0.4365], ["Ga", 0.3333, 0.5, 0.4365], ["Ga", 0.5, 0.8333, 0.4365], ["Ga", 0.5, 0.3333, 0.4365], ["Ga", 0.6667, 0.6667, 0.4365], ["Ga", 0.8333, 1.0, 0.4365], ["Ga", 0.6667, 0.1667, 0.4365], ["Ga", 0.8333, 0.5, 0.4365], ["Ga", 0.0, 0.8333, 0.4365], ["Ga", 1.0, 0.3333, 0.4365], ["N", 0.0, 0.5, 0.4227], ["N", 0.1667, 0.8333, 0.4227], ["N", 0.0, 0.0, 0.4227], ["N", 0.1667, 0.3333, 0.4227], ["N", 0.3333, 0.6667, 0.4227], ["N", 0.3333, 0.1667, 0.4227], ["N", 0.5, 0.5, 0.4227], ["N", 0.6667, 0.8333, 0.4227], ["N", 0.5, 0.0, 0.4227], ["N", 0.6667, 0.3333, 0.4227], ["N", 0.8333, 0.6667, 0.4227], ["N", 0.8333, 0.1667, 0.4227], ["Ga", 0.0, 0.5, 0.3805], ["Ga", 0.1667, 0.8333, 0.3805], ["Ga", 0.0, 0.0, 0.3805], ["Ga", 0.1667, 0.3333, 0.3805], ["Ga", 0.3333, 0.6667, 0.3805], ["Ga", 0.3333, 0.1667, 0.3805], ["Ga", 0.5, 0.5, 0.3805], ["Ga", 0.6667, 0.8333, 0.3805], ["Ga", 0.5, 0.0, 0.3805], ["Ga", 0.6667, 0.3333, 0.3805], ["Ga", 0.8333, 0.6667, 0.3805], ["Ga", 0.8333, 0.1667, 0.3805], ["N", 0.1667, 0.6667, 0.3667], ["N", 0.3333, 1.0, 0.3667], ["N", 0.1667, 0.1667, 0.3667], ["N", 0.3333, 0.5, 0.3667], ["N", 0.5, 0.8333, 0.3667], ["N", 0.5, 0.3333, 0.3667], ["N", 0.6667, 0.6667, 0.3667], ["N", 0.8333, 1.0, 0.3667], ["N", 0.6667, 0.1667, 0.3667], ["N", 0.8333, 0.5, 0.3667], ["N", 0.0, 0.8333, 0.3667], ["N", 1.0, 0.3333, 0.3667], ["H", 0.3333, 1.0, 0.3448], ["H", 0.1667, 0.1667, 0.3448], ["H", 0.3333, 0.5, 0.3448], ["H", 0.5, 0.8333, 0.3448], ["H", 0.6667, 0.6667, 0.3448], ["H", 0.6667, 0.1667, 0.3448], ["H", 0.8333, 0.5, 0.3448], ["H", 0.0, 0.8333, 0.3448], ["H", 1.0, 0.3333, 0.3448], ["Ga", 0.0054, 0.5047, 0.0016], ["Ga", 0.1743, 0.8426, 0.9983], ["Ga", 0.9944, 0.993, 0.9989], ["Ga", 0.1645, 0.3313, 0.9991], ["Ga", 0.3365, 0.6604, 0.9993], ["Ga", 0.3324, 0.1646, 0.0109], ["Ga", 0.5016, 0.4969, 0.0004], ["Ga", 0.6649, 0.8256, 0.0008], ["Ga", 0.5043, 0.9962, 0.0008], ["Ga", 0.6724, 0.3263, 0.9984], ["Ga", 0.8377, 0.6633, 0.9989], ["Ga", 0.832, 0.1607, 0.0024], ["N", 0.175, 0.6736, 0.0131], ["N", 0.3397, 0.0006, 0.0155], ["N", 0.1626, 0.1624, 0.0136], ["N", 0.3315, 0.4926, 0.014], ["N", 0.4996, 0.8285, 0.0141], ["N", 0.5047, 0.3305, 0.0133], ["N", 0.671, 0.6617, 0.0141], ["N", 0.832, 0.9934, 0.0144], ["N", 0.6668, 0.1629, 0.0153], ["N", 0.8323, 0.4948, 0.0137], ["N", 0.0031, 0.833, 0.013], ["N", 0.0003, 0.3326, 0.0137], ["Ga", 0.1686, 0.6683, 0.0555], ["Ga", 0.3339, 0.9967, 0.0575], ["Ga", 0.1628, 0.1662, 0.0569], ["Ga", 0.3329, 0.4994, 0.0558], ["Ga", 0.4999, 0.8324, 0.056], ["Ga", 0.5042, 0.3364, 0.0568], ["Ga", 0.6682, 0.6666, 0.0558], ["Ga", 0.8327, 0.9985, 0.0562], ["Ga", 0.6664, 0.1666, 0.0565], ["Ga", 0.833, 0.4996, 0.0557], ["Ga", 0.0004, 0.8331, 0.0553], ["Ga", 0.0, 0.3336, 0.056], ["N", 0.0, 0.5, 0.0697], ["N", 0.1667, 0.8333, 0.0697], ["N", 0.0, 0.0, 0.0697], ["N", 0.1667, 0.3333, 0.0697], ["N", 0.3333, 0.6667, 0.0697], ["N", 0.3333, 0.1667, 0.0697], ["N", 0.5, 0.5, 0.0697], ["N", 0.6667, 0.8333, 0.0697], ["N", 0.5, 0.0, 0.0697], ["N", 0.6667, 0.3333, 0.0697], ["N", 0.8333, 0.6667, 0.0697], ["N", 0.8333, 0.1667, 0.0697], ["Ga", 0.0, 0.5, 0.1119], ["Ga", 0.1667, 0.8333, 0.1119], ["Ga", 0.0, 0.0, 0.1119], ["Ga", 0.1667, 0.3333, 0.1119], ["Ga", 0.3333, 0.6667, 0.1119], ["Ga", 0.3333, 0.1667, 0.1119], ["Ga", 0.5, 0.5, 0.1119], ["Ga", 0.6667, 0.8333, 0.1119], ["Ga", 0.5, 0.0, 0.1119], ["Ga", 0.6667, 0.3333, 0.1119], ["Ga", 0.8333, 0.6667, 0.1119], ["Ga", 0.8333, 0.1667, 0.1119], ["N", 0.1667, 0.6667, 0.1257], ["N", 0.3333, 1.0, 0.1257], ["N", 0.1667, 0.1667, 0.1257], ["N", 0.3333, 0.5, 0.1257], ["N", 0.5, 0.8333, 0.1257], ["N", 0.5, 0.3333, 0.1257], ["N", 0.6667, 0.6667, 0.1257], ["N", 0.8333, 1.0, 0.1257], ["N", 0.6667, 0.1667, 0.1257], ["N", 0.8333, 0.5, 0.1257], ["N", 0.0, 0.8333, 0.1257], ["N", 1.0, 0.3333, 0.1257], ["Ga", 0.1667, 0.6667, 0.1678], ["Ga", 0.3333, 1.0, 0.1678], ["Ga", 0.1667, 0.1667, 0.1678], ["Ga", 0.3333, 0.5, 0.1678], ["Ga", 0.5, 0.8333, 0.1678], ["Ga", 0.5, 0.3333, 0.1678], ["Ga", 0.6667, 0.6667, 0.1678], ["Ga", 0.8333, 1.0, 0.1678], ["Ga", 0.6667, 0.1667, 0.1678], ["Ga", 0.8333, 0.5, 0.1678], ["Ga", 0.0, 0.8333, 0.1678], ["Ga", 1.0, 0.3333, 0.1678], ["N", 0.0, 0.5, 0.1816], ["N", 0.1667, 0.8333, 0.1816], ["N", 0.0, 0.0, 0.1816], ["N", 0.1667, 0.3333, 0.1816], ["N", 0.3333, 0.6667, 0.1816], ["N", 0.3333, 0.1667, 0.1816], ["N", 0.5, 0.5, 0.1816], ["N", 0.6667, 0.8333, 0.1816], ["N", 0.5, 0.0, 0.1816], ["N", 0.6667, 0.3333, 0.1816], ["N", 0.8333, 0.6667, 0.1816], ["N", 0.8333, 0.1667, 0.1816], ["Ga", 0.0, 0.5, 0.2237], ["Ga", 0.1667, 0.8333, 0.2237], ["Ga", 0.0, 0.0, 0.2237], ["Ga", 0.1667, 0.3333, 0.2237], ["Ga", 0.3333, 0.6667, 0.2237], ["Ga", 0.3333, 0.1667, 0.2237], ["Ga", 0.5, 0.5, 0.2237], ["Ga", 0.6667, 0.8333, 0.2237], ["Ga", 0.5, 0.0, 0.2237], ["Ga", 0.6667, 0.3333, 0.2237], ["Ga", 0.8333, 0.6667, 0.2237], ["Ga", 0.8333, 0.1667, 0.2237], ["N", 0.1667, 0.6667, 0.2375], ["N", 0.3333, 1.0, 0.2375], ["N", 0.1667, 0.1667, 0.2375], ["N", 0.3333, 0.5, 0.2375], ["N", 0.5, 0.8333, 0.2375], ["N", 0.5, 0.3333, 0.2375], ["N", 0.6667, 0.6667, 0.2375], ["N", 0.8333, 1.0, 0.2375], ["N", 0.6667, 0.1667, 0.2375], ["N", 0.8333, 0.5, 0.2375], ["N", 0.0, 0.8333, 0.2375], ["N", 1.0, 0.3333, 0.2375], ["H", 0.3333, 1.0, 0.2595], ["H", 0.1667, 0.1667, 0.2595], ["H", 0.3333, 0.5, 0.2595], ["H", 0.5, 0.8333, 0.2595], ["H", 0.6667, 0.6667, 0.2595], ["H", 0.6667, 0.1667, 0.2595], ["H", 0.8333, 0.5, 0.2595], ["H", 0.0, 0.8333, 0.2595], ["H", 1.0, 0.3333, 0.2595], ["O", 0.0267, 0.2601, 0.8981], ["Pr", 0.6882, 0.5287, 0.9237], ["Pr", 0.5728, 0.7058, 0.693], ["O", 0.5642, 0.8832, 0.831], ["Be", 0.8314, 0.3187, 0.712], ["O", 0.4833, 0.0855, 0.7103], ["O", 0.3585, 0.8304, 0.6877], ["Pr", 0.9486, 0.8303, 0.7345], ["O", 0.1626, 0.8929, 0.7152], ["O", 0.9171, 0.606, 0.7186], ["O", 0.1405, 0.5481, 0.7415], ["O", 0.2558, 0.5085, 0.6899], ["O", 0.1109, 0.7957, 0.7715], ["Be", 0.794, 0.7314, 0.805], ["Be", 0.3632, 0.4293, 0.8359], ["Pr", 0.9302, 0.5329, 0.7694], ["Be", 0.7642, 0.5125, 0.7083], ["O", 0.1179, 0.0991, 0.7996], ["Pr", 0.2993, 0.413, 0.918], ["Pr", 0.8784, 0.0505, 0.6761], ["O", 0.8491, 0.0268, 0.8107], ["Pr", 0.7808, 0.1343, 0.7748], ["O", 0.3214, 0.8744, 0.8219], ["O", 0.6438, 0.7926, 0.9618], ["O", 0.0412, 0.0532, 0.6416], ["O", 0.8046, 0.8552, 0.7024], ["O", 0.8002, 0.1394, 0.9636], ["Be", 0.728, 0.9207, 0.8306], ["O", 0.1988, 0.1499, 0.9255], ["O", 0.639, 0.9792, 0.6866], ["Be", 0.2819, 0.2171, 0.7895], ["Be", 0.9485, 0.0027, 0.7875], ["Be", 0.4951, 0.7636, 0.7534], ["O", 0.8717, 0.6601, 0.96], ["Pr", 0.4905, 0.4111, 0.7402], ["O", 0.2937, 0.3754, 0.8659], ["O", 0.4719, 0.6201, 0.7429], ["O", 0.4675, 0.3289, 0.9119], ["O", 0.8608, 0.6461, 0.8157], ["Be", 0.0608, 0.3917, 0.8803], ["Be", 0.9187, 0.3354, 0.6575], ["Be", 0.257, 0.5019, 0.6573], ["O", 0.4351, 0.8038, 0.8864], ["O", 0.8906, 0.8438, 0.7831], ["O", 0.4593, 0.7693, 0.7859], ["Be", 0.6012, 0.9508, 0.6553], ["Pr", 0.3738, 0.2083, 0.8693], ["Be", 0.0926, 0.2123, 0.78], ["Pr", 0.0951, 0.8512, 0.8183], ["O", 0.6721, 0.4419, 0.767], ["O", 0.5111, 0.006, 0.9607], ["O", 0.3227, 0.6572, 0.6428], ["Pr", 0.8241, 0.4823, 0.8522], ["O", 0.1422, 0.5335, 0.8969], ["O", 0.1362, 0.3005, 0.9597], ["O", 0.874, 0.4799, 0.9025], ["Pr", 0.0166, 0.153, 0.8479], ["Pr", 0.0683, 0.9054, 0.9063], ["O", 0.507, 0.4923, 0.6471], ["O", 0.3631, 0.6447, 0.9601], ["Be", 0.442, 0.3458, 0.6609], ["O", 0.4071, 0.5846, 0.8278], ["O", 0.6916, 0.1191, 0.9165], ["O", 0.6702, 0.8663, 0.6433], ["O", 0.5167, 0.6269, 0.9164], ["Pr", 0.4027, 0.147, 0.9435], ["O", 0.8719, 0.3092, 0.7428], ["Be", 0.5286, 0.7341, 0.8134], ["Pr", 0.2595, 0.5322, 0.7808], ["Pr", 0.2842, 0.0314, 0.6792], ["Be", 0.0354, 0.6054, 0.8964], ["O", 0.3647, 0.0222, 0.9025], ["O", 0.0825, 0.7133, 0.9218], ["O", 0.5831, 0.2316, 0.8517], ["O", 0.8263, 0.796, 0.9056], ["O", 0.9309, 0.3086, 0.6898], ["O", 0.2163, 0.9042, 0.9609], ["Pr", 0.3411, 0.9509, 0.7549], ["Pr", 0.5705, 0.2697, 0.8018], ["O", 0.3744, 0.1706, 0.7708], ["Pr", 0.3275, 0.7964, 0.9305], ["O", 0.5029, 0.4994, 0.9613], ["O", 0.244, 0.3155, 0.7647], ["O", 0.6589, 0.5642, 0.7086], ["O", 0.057, 0.6901, 0.8657], ["Be", 0.1683, 0.2045, 0.6546], ["O", 0.6642, 0.2898, 0.9585], ["O", 0.7166, 0.3527, 0.7032], ["O", 0.7737, 0.9687, 0.8648], ["O", 0.9979, 0.3734, 0.8508], ["O", 0.324, 0.2135, 0.6426], ["O", 0.9907, 0.4857, 0.6459], ["O", 0.5436, 0.0503, 0.7894], ["O", 0.8279, 0.3411, 0.8055], ["Be", 0.3426, 0.8157, 0.6538], ["O", 0.3766, 0.3177, 0.8171], ["O", 0.681, 0.7534, 0.8198], ["O", 0.1815, 0.3515, 0.6423], ["O", 0.8331, 0.1939, 0.6414], ["O", 0.1274, 0.0215, 0.8613], ["O", 0.2024, 0.8287, 0.6453], ["O", 0.5122, 0.8838, 0.7354], ["Be", 0.5065, 0.9488, 0.7049], ["Pr", 0.9244, 0.3386, 0.9327], ["Pr", 0.1136, 0.3256, 0.7206], ["Be", 0.9966, 0.6461, 0.9496], ["Be", 0.6589, 0.1309, 0.95], ["Pr", 0.2563, 0.6736, 0.8516], ["O", 0.1386, 0.1765, 0.6885], ["Be", 0.1039, 0.1539, 0.9485], ["Pr", 0.5831, 0.0361, 0.8722], ["O", 0.4804, 0.9609, 0.641], ["Pr", 0.6192, 0.708, 0.8718], ["Pr", 0.7801, 0.9544, 0.9291], ["O", 0.0961, 0.5575, 0.8085], ["O", 0.6631, 0.5309, 0.8722], ["O", 0.0513, 0.3028, 0.7997], ["Be", 0.4697, 0.9067, 0.8077], ["Be", 0.9932, 0.3899, 0.8165], ["O", 0.0257, 0.5346, 0.9626], ["Be", 0.5629, 0.2389, 0.7002], ["Be", 0.5113, 0.6476, 0.9507], ["O", 0.9697, 0.1, 0.7583], ["O", 0.9842, 0.0123, 0.959], ["Pr", 0.1322, 0.6421, 0.6959], ["O", 0.4593, 0.2875, 0.6899]]}, "structure_after_r2scan": {"lattice_angstrom": [[9.567, 5.524, 0.0], [-9.567, 5.524, 0.0], [0.0, 0.0, 46.433]], "sites_fractional": [["Ga", 0.0045, 0.5019, 0.6079], ["Ga", 0.1697, 0.8336, 0.6069], ["Ga", 0.0035, 0.0111, 0.6043], ["Ga", 0.1683, 0.3385, 0.6039], ["Ga", 0.3331, 0.6663, 0.6039], ["Ga", 0.3285, 0.1727, 0.6047], ["Ga", 0.4986, 0.5011, 0.608], ["Ga", 0.6665, 0.8407, 0.605], ["Ga", 0.4942, 0.9968, 0.6029], ["Ga", 0.6656, 0.3329, 0.5974], ["Ga", 0.8331, 0.6706, 0.5982], ["Ga", 0.8359, 0.1719, 0.6037], ["N", 0.1641, 0.6668, 0.5907], ["N", 0.3302, 0.0053, 0.591], ["N", 0.1682, 0.1735, 0.5887], ["N", 0.3383, 0.5029, 0.5904], ["N", 0.4985, 0.8325, 0.5892], ["N", 0.5005, 0.3368, 0.5907], ["N", 0.665, 0.6694, 0.5919], ["N", 0.8339, 0.0038, 0.59], ["N", 0.6634, 0.1654, 0.5897], ["N", 0.835, 0.5024, 0.5913], ["N", 0.0025, 0.8377, 0.5921], ["N", 0.0017, 0.3389, 0.59], ["Ga", 0.1664, 0.6665, 0.5492], ["Ga", 0.3325, 0.0008, 0.549], ["Ga", 0.1669, 0.1682, 0.5479], ["Ga", 0.3337, 0.5004, 0.5489], ["Ga", 0.4994, 0.8323, 0.5481], ["Ga", 0.4976, 0.3337, 0.5482], ["Ga", 0.6637, 0.6669, 0.5487], ["Ga", 0.8335, 0.0005, 0.5486], ["Ga", 0.6662, 0.1644, 0.5475], ["Ga", 0.836, 0.5005, 0.5476], ["Ga", 0.0032, 0.8364, 0.5486], ["Ga", 0.0011, 0.3345, 0.5487], ["N", 0.0, 0.5, 0.5345], ["N", 0.1667, 0.8333, 0.5345], ["N", 0.0, 0.0, 0.5345], ["N", 0.1667, 0.3333, 0.5345], ["N", 0.3333, 0.6667, 0.5345], ["N", 0.3333, 0.1667, 0.5345], ["N", 0.5, 0.5, 0.5345], ["N", 0.6667, 0.8333, 0.5345], ["N", 0.5, 0.0, 0.5345], ["N", 0.6667, 0.3333, 0.5345], ["N", 0.8333, 0.6667, 0.5345], ["N", 0.8333, 0.1667, 0.5345], ["Ga", 0.0, 0.5, 0.4924], ["Ga", 0.1667, 0.8333, 0.4924], ["Ga", 0.0, 0.0, 0.4924], ["Ga", 0.1667, 0.3333, 0.4924], ["Ga", 0.3333, 0.6667, 0.4924], ["Ga", 0.3333, 0.1667, 0.4924], ["Ga", 0.5, 0.5, 0.4924], ["Ga", 0.6667, 0.8333, 0.4924], ["Ga", 0.5, 0.0, 0.4924], ["Ga", 0.6667, 0.3333, 0.4924], ["Ga", 0.8333, 0.6667, 0.4924], ["Ga", 0.8333, 0.1667, 0.4924], ["N", 0.1667, 0.6667, 0.4786], ["N", 0.3333, 1.0, 0.4786], ["N", 0.1667, 0.1667, 0.4786], ["N", 0.3333, 0.5, 0.4786], ["N", 0.5, 0.8333, 0.4786], ["N", 0.5, 0.3333, 0.4786], ["N", 0.6667, 0.6667, 0.4786], ["N", 0.8333, 1.0, 0.4786], ["N", 0.6667, 0.1667, 0.4786], ["N", 0.8333, 0.5, 0.4786], ["N", 0.0, 0.8333, 0.4786], ["N", 1.0, 0.3333, 0.4786], ["Ga", 0.1667, 0.6667, 0.4365], ["Ga", 0.3333, 1.0, 0.4365], ["Ga", 0.1667, 0.1667, 0.4365], ["Ga", 0.3333, 0.5, 0.4365], ["Ga", 0.5, 0.8333, 0.4365], ["Ga", 0.5, 0.3333, 0.4365], ["Ga", 0.6667, 0.6667, 0.4365], ["Ga", 0.8333, 1.0, 0.4365], ["Ga", 0.6667, 0.1667, 0.4365], ["Ga", 0.8333, 0.5, 0.4365], ["Ga", 0.0, 0.8333, 0.4365], ["Ga", 1.0, 0.3333, 0.4365], ["N", 0.0, 0.5, 0.4227], ["N", 0.1667, 0.8333, 0.4227], ["N", 0.0, 0.0, 0.4227], ["N", 0.1667, 0.3333, 0.4227], ["N", 0.3333, 0.6667, 0.4227], ["N", 0.3333, 0.1667, 0.4227], ["N", 0.5, 0.5, 0.4227], ["N", 0.6667, 0.8333, 0.4227], ["N", 0.5, 0.0, 0.4227], ["N", 0.6667, 0.3333, 0.4227], ["N", 0.8333, 0.6667, 0.4227], ["N", 0.8333, 0.1667, 0.4227], ["Ga", 0.0, 0.5, 0.3805], ["Ga", 0.1667, 0.8333, 0.3805], ["Ga", 0.0, 0.0, 0.3805], ["Ga", 0.1667, 0.3333, 0.3805], ["Ga", 0.3333, 0.6667, 0.3805], ["Ga", 0.3333, 0.1667, 0.3805], ["Ga", 0.5, 0.5, 0.3805], ["Ga", 0.6667, 0.8333, 0.3805], ["Ga", 0.5, 0.0, 0.3805], ["Ga", 0.6667, 0.3333, 0.3805], ["Ga", 0.8333, 0.6667, 0.3805], ["Ga", 0.8333, 0.1667, 0.3805], ["N", 0.1667, 0.6667, 0.3667], ["N", 0.3333, 1.0, 0.3667], ["N", 0.1667, 0.1667, 0.3667], ["N", 0.3333, 0.5, 0.3667], ["N", 0.5, 0.8333, 0.3667], ["N", 0.5, 0.3333, 0.3667], ["N", 0.6667, 0.6667, 0.3667], ["N", 0.8333, 1.0, 0.3667], ["N", 0.6667, 0.1667, 0.3667], ["N", 0.8333, 0.5, 0.3667], ["N", 0.0, 0.8333, 0.3667], ["N", 1.0, 0.3333, 0.3667], ["H", 0.3333, 1.0, 0.3448], ["H", 0.1667, 0.1667, 0.3448], ["H", 0.3333, 0.5, 0.3448], ["H", 0.5, 0.8333, 0.3448], ["H", 0.6667, 0.6667, 0.3448], ["H", 0.6667, 0.1667, 0.3448], ["H", 0.8333, 0.5, 0.3448], ["H", 0.0, 0.8333, 0.3448], ["H", 1.0, 0.3333, 0.3448], ["Ga", 0.0027, 0.5032, 0.001], ["Ga", 0.1733, 0.8435, 0.9976], ["Ga", 0.9927, 0.9926, 0.9982], ["Ga", 0.1642, 0.3315, 0.9989], ["Ga", 0.3346, 0.6606, 0.9989], ["Ga", 0.3316, 0.1639, 0.0104], ["Ga", 0.5005, 0.498, 0.0], ["Ga", 0.6636, 0.8262, 0.0002], ["Ga", 0.5028, 0.9953, 0.0002], ["Ga", 0.6698, 0.3253, 0.9979], ["Ga", 0.8352, 0.6621, 0.9985], ["Ga", 0.8316, 0.1616, 0.0018], ["N", 0.1725, 0.6729, 0.0128], ["N", 0.3392, 0.0003, 0.0155], ["N", 0.1616, 0.1617, 0.0135], ["N", 0.3307, 0.4934, 0.014], ["N", 0.4984, 0.8282, 0.0141], ["N", 0.5034, 0.3311, 0.0133], ["N", 0.6699, 0.6626, 0.014], ["N", 0.831, 0.9939, 0.0142], ["N", 0.6655, 0.1623, 0.0151], ["N", 0.8303, 0.4939, 0.0137], ["N", 0.0016, 0.8326, 0.0127], ["N", 1.0, 0.3327, 0.0137], ["Ga", 0.1684, 0.6683, 0.055], ["Ga", 0.334, 0.9967, 0.0572], ["Ga", 0.1625, 0.1661, 0.0565], ["Ga", 0.3327, 0.4996, 0.0556], ["Ga", 0.4998, 0.8324, 0.0557], ["Ga", 0.5042, 0.3365, 0.0564], ["Ga", 0.6682, 0.6669, 0.0555], ["Ga", 0.8325, 0.9985, 0.0558], ["Ga", 0.6662, 0.1664, 0.0561], ["Ga", 0.8327, 0.4994, 0.0554], ["Ga", 0.0001, 0.833, 0.0548], ["Ga", 0.9998, 0.3337, 0.0557], ["N", 0.0, 0.5, 0.0697], ["N", 0.1667, 0.8333, 0.0697], ["N", 0.0, 0.0, 0.0697], ["N", 0.1667, 0.3333, 0.0697], ["N", 0.3333, 0.6667, 0.0697], ["N", 0.3333, 0.1667, 0.0697], ["N", 0.5, 0.5, 0.0697], ["N", 0.6667, 0.8333, 0.0697], ["N", 0.5, 0.0, 0.0697], ["N", 0.6667, 0.3333, 0.0697], ["N", 0.8333, 0.6667, 0.0697], ["N", 0.8333, 0.1667, 0.0697], ["Ga", 0.0, 0.5, 0.1119], ["Ga", 0.1667, 0.8333, 0.1119], ["Ga", 0.0, 0.0, 0.1119], ["Ga", 0.1667, 0.3333, 0.1119], ["Ga", 0.3333, 0.6667, 0.1119], ["Ga", 0.3333, 0.1667, 0.1119], ["Ga", 0.5, 0.5, 0.1119], ["Ga", 0.6667, 0.8333, 0.1119], ["Ga", 0.5, 0.0, 0.1119], ["Ga", 0.6667, 0.3333, 0.1119], ["Ga", 0.8333, 0.6667, 0.1119], ["Ga", 0.8333, 0.1667, 0.1119], ["N", 0.1667, 0.6667, 0.1257], ["N", 0.3333, 1.0, 0.1257], ["N", 0.1667, 0.1667, 0.1257], ["N", 0.3333, 0.5, 0.1257], ["N", 0.5, 0.8333, 0.1257], ["N", 0.5, 0.3333, 0.1257], ["N", 0.6667, 0.6667, 0.1257], ["N", 0.8333, 1.0, 0.1257], ["N", 0.6667, 0.1667, 0.1257], ["N", 0.8333, 0.5, 0.1257], ["N", 0.0, 0.8333, 0.1257], ["N", 1.0, 0.3333, 0.1257], ["Ga", 0.1667, 0.6667, 0.1678], ["Ga", 0.3333, 1.0, 0.1678], ["Ga", 0.1667, 0.1667, 0.1678], ["Ga", 0.3333, 0.5, 0.1678], ["Ga", 0.5, 0.8333, 0.1678], ["Ga", 0.5, 0.3333, 0.1678], ["Ga", 0.6667, 0.6667, 0.1678], ["Ga", 0.8333, 1.0, 0.1678], ["Ga", 0.6667, 0.1667, 0.1678], ["Ga", 0.8333, 0.5, 0.1678], ["Ga", 0.0, 0.8333, 0.1678], ["Ga", 1.0, 0.3333, 0.1678], ["N", 0.0, 0.5, 0.1816], ["N", 0.1667, 0.8333, 0.1816], ["N", 0.0, 0.0, 0.1816], ["N", 0.1667, 0.3333, 0.1816], ["N", 0.3333, 0.6667, 0.1816], ["N", 0.3333, 0.1667, 0.1816], ["N", 0.5, 0.5, 0.1816], ["N", 0.6667, 0.8333, 0.1816], ["N", 0.5, 0.0, 0.1816], ["N", 0.6667, 0.3333, 0.1816], ["N", 0.8333, 0.6667, 0.1816], ["N", 0.8333, 0.1667, 0.1816], ["Ga", 0.0, 0.5, 0.2237], ["Ga", 0.1667, 0.8333, 0.2237], ["Ga", 0.0, 0.0, 0.2237], ["Ga", 0.1667, 0.3333, 0.2237], ["Ga", 0.3333, 0.6667, 0.2237], ["Ga", 0.3333, 0.1667, 0.2237], ["Ga", 0.5, 0.5, 0.2237], ["Ga", 0.6667, 0.8333, 0.2237], ["Ga", 0.5, 0.0, 0.2237], ["Ga", 0.6667, 0.3333, 0.2237], ["Ga", 0.8333, 0.6667, 0.2237], ["Ga", 0.8333, 0.1667, 0.2237], ["N", 0.1667, 0.6667, 0.2375], ["N", 0.3333, 1.0, 0.2375], ["N", 0.1667, 0.1667, 0.2375], ["N", 0.3333, 0.5, 0.2375], ["N", 0.5, 0.8333, 0.2375], ["N", 0.5, 0.3333, 0.2375], ["N", 0.6667, 0.6667, 0.2375], ["N", 0.8333, 1.0, 0.2375], ["N", 0.6667, 0.1667, 0.2375], ["N", 0.8333, 0.5, 0.2375], ["N", 0.0, 0.8333, 0.2375], ["N", 1.0, 0.3333, 0.2375], ["H", 0.3333, 1.0, 0.2595], ["H", 0.1667, 0.1667, 0.2595], ["H", 0.3333, 0.5, 0.2595], ["H", 0.5, 0.8333, 0.2595], ["H", 0.6667, 0.6667, 0.2595], ["H", 0.6667, 0.1667, 0.2595], ["H", 0.8333, 0.5, 0.2595], ["H", 0.0, 0.8333, 0.2595], ["H", 1.0, 0.3333, 0.2595], ["O", 0.0312, 0.2681, 0.899], ["Pr", 0.6812, 0.5361, 0.9224], ["Pr", 0.5712, 0.7177, 0.6973], ["O", 0.5651, 0.8919, 0.8315], ["Be", 0.8264, 0.3218, 0.7136], ["O", 0.4842, 0.089, 0.7114], ["O", 0.3522, 0.837, 0.6875], ["Pr", 0.9572, 0.8478, 0.7364], ["O", 0.1656, 0.8965, 0.7162], ["O", 0.9107, 0.6188, 0.7213], ["O", 0.1407, 0.5591, 0.7432], ["O", 0.2444, 0.5125, 0.6911], ["O", 0.1128, 0.8047, 0.7726], ["Be", 0.7929, 0.7376, 0.8057], ["Be", 0.3607, 0.4348, 0.8369], ["Pr", 0.9304, 0.5452, 0.7711], ["Be", 0.7579, 0.5196, 0.7107], ["O", 0.1193, 0.1103, 0.8011], ["Pr", 0.297, 0.4098, 0.9185], ["Pr", 0.8731, 0.052, 0.6767], ["O", 0.8507, 0.0344, 0.8125], ["Pr", 0.7909, 0.1547, 0.7786], ["O", 0.3241, 0.8899, 0.8239], ["O", 0.6418, 0.7965, 0.9613], ["O", 0.0322, 0.0568, 0.6417], ["O", 0.8045, 0.8655, 0.7055], ["O", 0.8008, 0.1446, 0.9632], ["Be", 0.7283, 0.9285, 0.8318], ["O", 0.1961, 0.1455, 0.9251], ["O", 0.6307, 0.9745, 0.6871], ["Be", 0.2813, 0.2218, 0.7909], ["Be", 0.9472, 0.0105, 0.789], ["Be", 0.4876, 0.7654, 0.7554], ["O", 0.8635, 0.6548, 0.9598], ["Pr", 0.4849, 0.4142, 0.7415], ["O", 0.2812, 0.3734, 0.8658], ["O", 0.4698, 0.6224, 0.7459], ["O", 0.4616, 0.3315, 0.9116], ["O", 0.8606, 0.6514, 0.8161], ["Be", 0.0707, 0.4014, 0.8808], ["Be", 0.9094, 0.333, 0.6585], ["Be", 0.2501, 0.5042, 0.6587], ["O", 0.433, 0.8031, 0.8862], ["O", 0.8945, 0.853, 0.7849], ["O", 0.4498, 0.7747, 0.7875], ["Be", 0.5971, 0.9491, 0.6557], ["Pr", 0.37, 0.2115, 0.8688], ["Be", 0.0926, 0.2201, 0.781], ["Pr", 0.0909, 0.8572, 0.8198], ["O", 0.6685, 0.4483, 0.7683], ["O", 0.5094, 0.0016, 0.9603], ["O", 0.3192, 0.6587, 0.6434], ["Pr", 0.8205, 0.4879, 0.8526], ["O", 0.1446, 0.5437, 0.8972], ["O", 0.1386, 0.2999, 0.9598], ["O", 0.871, 0.4889, 0.9029], ["Pr", 0.0185, 0.1628, 0.8487], ["Pr", 0.0647, 0.9053, 0.9058], ["O", 0.5066, 0.4866, 0.6467], ["O", 0.3596, 0.6467, 0.9598], ["Be", 0.4366, 0.3429, 0.6616], ["O", 0.404, 0.5911, 0.8293], ["O", 0.6885, 0.121, 0.9165], ["O", 0.6709, 0.8696, 0.6436], ["O", 0.5131, 0.6291, 0.9164], ["Pr", 0.4038, 0.1415, 0.9412], ["O", 0.8777, 0.3208, 0.7439], ["Be", 0.5261, 0.7418, 0.8143], ["Pr", 0.2574, 0.536, 0.7819], ["Pr", 0.2908, 0.0307, 0.68], ["Be", 0.0339, 0.6122, 0.8964], ["O", 0.3652, 0.0199, 0.9005], ["O", 0.0808, 0.7163, 0.9227], ["O", 0.5821, 0.2376, 0.8521], ["O", 0.8216, 0.7968, 0.9054], ["O", 0.9177, 0.3011, 0.6907], ["O", 0.2191, 0.9123, 0.9609], ["Pr", 0.3407, 0.9561, 0.7563], ["Pr", 0.5672, 0.2738, 0.8022], ["O", 0.3705, 0.1753, 0.7716], ["Pr", 0.3208, 0.7911, 0.9292], ["O", 0.5011, 0.504, 0.9613], ["O", 0.241, 0.3233, 0.765], ["O", 0.6484, 0.5656, 0.7089], ["O", 0.0545, 0.6998, 0.8665], ["Be", 0.16, 0.2027, 0.656], ["O", 0.6563, 0.2853, 0.9584], ["O", 0.7133, 0.3594, 0.7055], ["O", 0.7711, 0.9757, 0.8666], ["O", 0.0008, 0.3832, 0.852], ["O", 0.3175, 0.2079, 0.6435], ["O", 0.9835, 0.4839, 0.6467], ["O", 0.5471, 0.0582, 0.7897], ["O", 0.8286, 0.3524, 0.8075], ["Be", 0.336, 0.8146, 0.654], ["O", 0.3785, 0.3247, 0.8181], ["O", 0.6792, 0.7604, 0.8203], ["O", 0.1808, 0.354, 0.6433], ["O", 0.8239, 0.1935, 0.6417], ["O", 0.1252, 0.0263, 0.8615], ["O", 0.1988, 0.8317, 0.6453], ["O", 0.4973, 0.874, 0.735], ["Be", 0.5005, 0.9501, 0.7055], ["Pr", 0.9148, 0.3379, 0.9306], ["Pr", 0.1022, 0.328, 0.7222], ["Be", 0.9859, 0.6383, 0.9488], ["Be", 0.6571, 0.1305, 0.9501], ["Pr", 0.2521, 0.6798, 0.8512], ["O", 0.1269, 0.1768, 0.6895], ["Be", 0.1027, 0.1526, 0.9481], ["Pr", 0.5745, 0.0371, 0.8722], ["O", 0.4768, 0.9605, 0.6413], ["Pr", 0.6144, 0.7168, 0.8718], ["Pr", 0.7784, 0.959, 0.9284], ["O", 0.0971, 0.5672, 0.8097], ["O", 0.657, 0.5361, 0.8715], ["O", 0.0501, 0.3113, 0.8008], ["Be", 0.4696, 0.9166, 0.8086], ["Be", 0.9958, 0.4024, 0.818], ["O", 0.0165, 0.5278, 0.9621], ["Be", 0.5607, 0.2439, 0.7017], ["Be", 0.5083, 0.6505, 0.9503], ["O", 0.9685, 0.1073, 0.76], ["O", 0.9791, 0.0123, 0.9585], ["Pr", 0.1283, 0.6508, 0.6989], ["O", 0.4533, 0.2864, 0.6909]]}, "definitions": "The barrier for holes is the channel's valence edge less the insulator's, and that for electrons is the insulator's conduction edge less the channel's. By our own rule, the glass's valence edge passes over one filled level for every 20 anions, which in oxides usually puts it 0.2 to 0.7 eV under the highest, and with nitrogen can put it further. Its conduction edge passes over up to as many empty levels that are spread over fewer than ten atoms.", "run_times": ["r²SCAN and HSE06 on the channel's crystal in our DFT code (4 atoms): 11 s on 16 vCPUs (Intel Xeon).", "melt, quench and vibrations of the glass with PET-MAD, 6 runs (108 atoms): 1,600 to 2,698 s each on 4 vCPUs (AMD EPYC).", "r²SCAN relaxation of the glass in our DFT code, 6 runs (108 atoms): 219 to 462 s each on 16 vCPUs (Intel Xeon).", "levels of the glass in our DFT code, once with HSE06 and twice with dielectric-dependent PBE0, 6 runs (108 atoms): 269 to 442 s each on 16 vCPUs (Intel Xeon).", "melt and quench of the insulator on the channel with PET-MAD, 10 runs (294 atoms): 1,311 to 3,150 s each on 16 vCPUs (AMD EPYC).", "r²SCAN relaxation of the stack in our DFT code, 10 runs (384 atoms): 523 to 1,218 s each on 16 vCPUs (Intel Xeon)."]}